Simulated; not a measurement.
{"formula": "CsRbNbCl6", "space_group": "P-31c", "property": "band gap", "method": {"name": "HSE06, without phonons or spin–orbit coupling", "program": "dft", "known_error": "In our one test on a magnet of a 4d or 5d metal HSE06's gap was about 2 eV wider than the measured one, and in 44 magnetic insulators of 3d metals it missed by 0.7 eV on average."}, "notes": ["An atomic sphere holds only a third to three quarters of a 4d or 5d ion's spin.", "The remaining notes are on the crystal's structure and ground state.", "r²SCAN+rVV10 can choose the wrong magnetic order, or give one to a crystal that really has none."], "caution": "The crystal's structure or ground state is in some doubt; see the notes after the results.", "values": {"band_gap_eV": 1.63, "gap_type": "direct", "valence_top_at": "Γ", "conduction_bottom_at": "Γ", "least_direct_gap_eV": 1.63, "sizes_of_the_largest_moments_within_atomic_spheres_μB": {"Nb": 0.64}}, "structure": {"cell": {"a": 7.922, "c": 11.498}, "sites": [["Cs", "2b", 0, 0, 0], ["Rb", "2c", "1/3", "2/3", 0.25], ["Nb", "2d", "2/3", "1/3", 0.25], ["Cl", "12i", 0.0806, 0.42, 0.628]], "relaxed_in": "r²SCAN+rVV10", "starting_structure": "a calculated one from the Alexandria database"}, "ground_state": {"method": "r²SCAN+rVV10", "program": "dft", "energy_above_hull_meV_per_atom": 104, "band_gap_eV": 0.45, "magnetic_order": "ferromagnetic", "kind_of_order_is_decided_in_this_method": false}, "notes_on_the_results": {"notes": ["Both edges belong to the majority spin.", "The remaining notes are on the crystal's structure and ground state.", "The magnetic order is undecided, since the lowest states are too close to rank with confidence. The spins lie 7.3 Å or more apart and hardly couple, so they would be paramagnetic at all but the lowest temperatures.", "A distortion to a lower symmetry strains the crystal by up to 0.4% and shifts atoms by up to 0.05 Å, which is averaged out in the structure that is given."]}, "run_times": {"this_property": ["HSE06 single point with band energies (18 atoms, 18 k-points, bands at 4 k-points, spin-polarised): 47 s on 32 vCPUs (Intel Xeon)."]}}